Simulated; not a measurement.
{"formula": "Sc4PdCu3", "space_group": "P4/mmm", "property": "Bader charges", "method": {"name": "r²SCAN, with Bader's analysis of the density", "program": "our DFT code", "known_error": "In our tests on over 100 crystals, our DFT code's and VASP's mean charges of an element differed by 0.01 e in the median, and by about 0.3 e at most, in perchlorates, where our DFT code's match a calculation with all the electrons."}, "notes": ["A Bader charge is not an oxidation state: in a salt it's usually smaller, and in an alloy it also counts how the atoms share the space.", "Our own script averages the atoms' charges, and gives any maximum of the density on a bond between two like atoms of a non-metal or metalloid to those atoms.", "Electrons between the atoms, as in an electride, count as an atom's unless the density has a maximum there."], "structure": {"cell": {"a": 3.254, "c": 12.989}, "sites": [["Sc", "2g", 0, 0, 0.1282], ["Sc", "2g", 0, 0, 0.3757], ["Pd", "1c", 0.5, 0.5, 0], ["Cu", "1d", 0.5, 0.5, 0.5], ["Cu", "2h", 0.5, 0.5, 0.2522]], "relaxed_in": "r²SCAN", "starting_structure": "a calculated one from the Alexandria database"}, "values": {"mean_charges_e": {"Sc": 1.52, "Pd": -1.65, "Cu": -1.48}, "mean_basin_volumes_Å3": {"Sc": 11.4, "Pd": 24.9, "Cu": 22.3}}, "ground_state": {"method": "r²SCAN", "program": "our DFT code", "energy_above_hull_meV_per_atom": 3, "magnetic_order": "none"}, "run_times": {"this_property": ["Our DFT code, r²SCAN single point with Bader charges (8 atoms, 676 k-points): 25 s on 4 vCPUs (AMD EPYC)."]}}